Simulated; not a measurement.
{"formula": "C8H8Cl2CoN4S2", "space_group": "C2/c", "property": "refractive index and optical absorption", "method": {"name": "r²SCAN+rVV10 by independent particles, moved to HSE06's gap, without excitons, local fields, phonons or spin–orbit coupling", "program": "dft", "known_error": "We have no test on magnets, and in our tests on 54 other crystals with direct gaps over 1.2 eV, it missed the refractive index measured below the gap by 3% on average."}, "notes": ["In a magnet one shift for all transitions is crude, and those within an ion's own shell, which colour many such crystals, are missing.", "The onsets share the error of HSE06's gap. In our tests on 44 magnetic insulators of 3d metals, HSE06 missed the measured gap, mostly an edge of absorption, by 0.7 eV on average, and was usually too wide.", "Coordinates of k are in the reciprocal axes of the conventional cell.", "The remaining notes are on the crystal's structure and ground state.", "Without a U, the gap in r²SCAN+rVV10 of a compound with moments on an open d shell can be several times too narrow.", "r²SCAN+rVV10 can choose the wrong magnetic order, or give one to a crystal that really has none."], "caution": "The crystal's structure or ground state is in some doubt; see the notes after the results.", "structure": {"cell": {"a": 12.446, "b": 8.075, "c": 13.728, "beta": 115.48}, "sites": [["Co", "4e", 0, 0.1344, 0.25], ["C", "8f", 0.0426, 0.2339, 0.9613], ["C", "8f", 0.0556, 0.3327, 0.5908], ["C", "8f", 0.0648, 0.1816, 0.0647], ["C", "8f", 0.095, 0.334, 0.4355], ["N", "8f", -0.0027, 0.2273, 0.1136], ["N", "8f", 0.1196, 0.3817, 0.5387], ["H", "8f", 0.0861, 0.3758, 0.6732], ["H", "8f", 0.0971, 0.1944, 0.9219], ["H", "8f", 0.1377, 0.0984, 0.11], ["H", "8f", 0.1962, 0.4496, 0.5814], ["S", "8f", 0.1716, 0.3998, 0.3685], ["Cl", "8f", 0.156, 0.0522, 0.7927]], "relaxed_in": "r²SCAN+rVV10", "starting_structure": "a measured one from the Crystallography Open Database"}, "values": {"refractive_index_at_long_wavelengths": 1.87, "electronic_permittivity": 3.49, "refractive_index_at_589_nm": 1.93, "refractive_index_at_589_nm_by_polarisation": {"along b": 1.8, "at 47° from a": 1.86, "at 22° from c": 2.13}, "birefringence_at_long_wavelengths": 0.287, "birefringence_at_589_nm": 0.331, "abbe_number": 17, "onset_of_direct_absorption_at_1_per_μm_eV": 3.41, "onset_above_band_gap_eV": 0.24, "onset_of_direct_absorption_at_10_per_μm_eV": 4.14, "direct_absorption_at_589_nm_per_μm": 0, "efficiency_of_an_ideal_solar_cell_0.5_μm_thick_by_direct_absorption_percent": 1.7}, "ground_state": {"method": "r²SCAN+rVV10", "program": "dft", "energy_above_hull_meV_per_atom": 255, "magnetic_order": "ferromagnetic", "kind_of_order_is_decided_in_this_method": false}, "notes_on_the_results": {"notes": ["Every transition is moved up by 1.50 eV, which makes the least direct gap 3.23 eV, as in HSE06. The band gap in HSE06 is 3.17 eV, and without a phonon or the flip of a spin nothing is absorbed between the two.", "The transition across r²SCAN+rVV10's least direct gap, at the zone-boundary point k = (1, 0, 0), is forbidden or nearly so: its Kane energy 2|p|²/m is under 0.01 eV. The first transition at that point whose mean Kane energy is 1 eV or more lies 1.84 eV higher.", "Some polarisation reaches 1 per μm at 3.34 eV, and at 3.77 eV all of them do, a spread of 0.43 eV. The first polarisation lies at 57° from c and the last nearly perpendicular to the bc plane, 24° apart.", "Up to 10 eV, the mean ε₂, smoothed by 0.1 eV, has peaks of 5.7 at 5.3 eV, 1.5 at 6.6 eV, 2.6 at 8.1 eV and 2.5 at 9.1 eV.", "Sunlight (AM1.5G) offers 1.1 mA/cm² above the band gap of 3.17 eV, of which a film 500 nm thick on a mirror, with no reflection at its front, absorbs 0.7 by direct transitions. With only the radiative loss of a perfect absorber with that gap, a film's efficiency would be 1.7%.", "The remaining notes are on the crystal's structure and ground state.", "The magnetic order is undecided, since the lowest states are too close to rank with confidence. The spins lie 7.2 Å or more apart and hardly couple, so they would be paramagnetic at all but the lowest temperatures.", "The gap depends on the order: in r²SCAN+rVV10 and on the same k-points, another state, with opposed spins and no net moment, has a gap that is 0.12 eV wider."]}, "run_times": {"this_property": ["HSE06 single point with band energies (50 atoms, 15 k-points, bands at 5 k-points, spin-polarised): 68 s on 16 vCPUs (Intel Xeon).", "r²SCAN+rVV10 single point with independent-particle optics (50 atoms, 72 k-points, 36-point k-mesh for the optics, 254 bands, k·p interpolation between the k-points, spin-polarised): 2.4 min on 16 vCPUs (Intel Xeon).", "r²SCAN+rVV10 single point with independent-particle optics (50 atoms, 72 k-points, 1 k-point for the optics, 79 empty bands, spin-polarised): 1.8 min on 16 vCPUs (Intel Xeon).", "Together these used 86 vCPU-minutes."]}}